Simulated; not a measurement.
{"formula": "WP5O15", "space_group": "P2_1/m", "property": "band gap", "method": {"name": "HSE06, without phonons or spin–orbit coupling", "program": "dft", "known_error": "In our one test on a magnet of a 4d or 5d metal HSE06's gap was about 2 eV wider than the measured one, and in 44 magnetic insulators of 3d metals it missed by 0.7 eV on average."}, "notes": ["Whether the gap is direct is judged in the zone of the magnetic cell, which is twice as large as the crystal's primitive cell and folds its bands.", "Spin–orbit coupling, which is left out, may change this gap.", "An atomic sphere holds only a third to three quarters of a 4d or 5d ion's spin.", "The remaining notes are on the crystal's structure and ground state.", "The magnetic orders were compared without spin–orbit coupling, which is strong on W, and can change which is lowest.", "r²SCAN+U+rVV10 can choose the wrong magnetic order, or give one to a crystal that really has none.", "A U can give moments to a compound with one d electron that really has none, as it does the metal SrVO₃, and VO₂, whose ions really pair."], "caution": "Some of these results are doubtful; see the notes after them.", "structure": {"cell": {"a": 5.19, "b": 13.76, "c": 8.347, "beta": 103.51}, "sites": [["W", "2a", 0, 0, 0], ["P", "2e", 0.0508, 0.25, 0.4564], ["P", "4f", 0.1559, 0.0812, 0.66], ["P", "4f", 0.4954, 0.1432, 0.9838], ["O", "2e", 0.3403, 0.25, 0.4842], ["O", "2e", 0.4509, 0.25, 0.0382], ["O", "2e", 0.8547, 0.25, 0.2995], ["O", "4f", 0.002, 0.5348, 0.2159], ["O", "4f", 0.0322, 0.6615, 0.4248], ["O", "4f", 0.2124, 0.6207, 0.9797], ["O", "4f", 0.2821, 0.0116, 0.5737], ["O", "4f", 0.3387, 0.0765, 0.0696], ["O", "4f", 0.381, 0.1424, 0.7955]], "relaxed_in": "r²SCAN+U+rVV10 (U = 3 eV on W)", "starting_structure": "a calculated one from the Alexandria database"}, "values": {"band_gap_eV": 2.21, "gap_type": "direct", "least_direct_gap_eV": 2.21, "band_gap_with_spin_orbit_eV": null, "sizes_of_the_largest_moments_within_atomic_spheres_μB": {"W": 0.42}}, "ground_state": {"method": "r²SCAN+U+rVV10", "program": "dft", "energy_above_hull_meV_per_atom": 100, "band_gap_eV": 1.27, "band_gap_with_spin_orbit_eV": 1.19, "magnetic_order": "antiferromagnetic"}, "notes_on_the_results": {"notes": ["HSE06 can hold up moments and open a false gap in a compound of a 4d or 5d metal that is really a metal, as many ruthenates and molybdates are.", "HSE06 with spin–orbit coupling isn't set up here for magnets. The change that the coupling makes in r²SCAN+U+rVV10 would leave a gap of 2.14 eV, but what it does to this partly filled shell there needn't hold in HSE06.", "The remaining notes are on the crystal's structure and ground state.", "The gap in r²SCAN+U+rVV10 may be too narrow, but a U on Mo or W can also open a gap in a crystal that is really a metal."]}, "run_times": {"this_property": ["HSE06 single point with band energies (84 atoms, 4 k-points, bands at 6 k-points, spin-polarised): 1.7 min on 32 vCPUs (AMD EPYC)."]}}